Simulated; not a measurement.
{"material": "amorphous W₅₇B₃₁Mo₁₂", "nominal_atomic_percent": {"B": 31.0, "Mo": 12.0, "W": 57.0}, "how_its_cells_were_made": "The learned potential PET-MAD-S 1.6 cooled 6 melts of about 100 atoms (starting temperature 4500 K) at 120 K/ps, with its pressure corrected to DFT's, to 45% of their starting temperature, and then to 300 K in a few ps. VASP, in r²SCAN at one k-point, without spin, then relaxed each glass's atoms and volume at 0 K. So fast a quench leaves more disorder than a real glass has, and the composition may really crystallise or unmix.", "cell": "Number 5 of 6. One cell's values scatter about the glass's.", "atoms_in_the_cell": {"B": 30, "Mo": 12, "W": 56}, "structure": {"method": "A learned potential's quench, relaxed in r²SCAN by VASP.", "cubic_cell_side_angstrom": 10.856, "positions_angstrom": {"B": [[0.03, 9.98, 2.86], [5.56, 5.89, 3.22], [8.51, 1.52, 5.91], [6.79, 9.97, 7.23], [8.05, 8.91, 1.61], [2.29, 10.71, 1.46], [4.31, 2.1, 0.98], [6.54, 4.24, 6.73], [2.89, 9.99, 7.96], [9.32, 3.42, 8.25], [0.47, 0.73, 9.38], [1.06, 2.0, 5.12], [9.92, 8.91, 5.98], [10.55, 9.95, 9.31], [0.54, 7.78, 6.49], [2.88, 7.88, 3.86], [3.26, 1.21, 2.13], [4.81, 1.1, 5.1], [10.23, 4.08, 2.68], [5.55, 8.81, 6.65], [7.19, 2.37, 2.58], [4.0, 10.74, 9.24], [2.61, 3.38, 9.18], [1.61, 6.27, 1.09], [10.11, 5.79, 9.4], [9.24, 4.89, 3.9], [3.79, 6.86, 6.69], [5.56, 6.67, 9.61], [2.44, 4.52, 4.37], [9.8, 0.5, 2.65]], "Mo": [[10.09, 2.4, 1.12], [6.0, 4.43, 9.13], [3.33, 5.77, 2.68], [3.46, 10.17, 3.5], [2.33, 1.33, 8.31], [7.25, 2.16, 7.85], [1.1, 1.26, 3.0], [5.44, 1.09, 2.85], [9.84, 6.62, 5.26], [7.96, 4.38, 2.07], [8.35, 6.66, 10.57], [7.16, 8.21, 8.55]], "W": [[6.54, 2.38, 0.34], [2.41, 0.52, 5.79], [0.28, 5.44, 7.33], [2.04, 7.61, 8.22], [4.59, 7.88, 2.27], [6.47, 10.8, 9.45], [0.33, 7.78, 10.4], [8.9, 10.52, 7.51], [3.44, 7.18, 10.78], [1.59, 3.81, 1.85], [2.02, 6.32, 5.49], [0.25, 3.15, 9.56], [10.6, 1.97, 7.07], [4.51, 4.9, 5.21], [8.37, 4.01, 10.14], [6.89, 0.12, 5.28], [0.62, 6.07, 3.11], [5.07, 7.52, 4.77], [3.32, 2.53, 4.17], [4.6, 2.05, 9.49], [7.2, 5.5, 4.86], [3.21, 8.87, 6.05], [8.89, 9.28, 3.84], [3.56, 5.33, 8.21], [8.32, 5.61, 7.8], [4.5, 8.57, 8.77], [2.15, 1.75, 0.18], [10.38, 5.26, 0.77], [10.3, 0.23, 5.0], [9.07, 1.21, 9.74], [6.21, 8.48, 0.28], [9.09, 2.36, 3.7], [8.89, 3.8, 6.05], [0.88, 8.76, 4.48], [7.49, 7.1, 2.76], [1.55, 5.33, 9.88], [5.85, 6.4, 7.24], [4.45, 10.56, 0.61], [0.73, 9.96, 7.28], [0.35, 3.95, 4.73], [2.21, 3.49, 6.69], [8.74, 9.35, 10.39], [7.62, 8.12, 5.87], [5.27, 3.72, 2.55], [10.09, 8.0, 1.93], [3.83, 4.22, 0.15], [9.8, 7.87, 8.11], [6.57, 2.76, 4.86], [7.9, 0.32, 1.46], [2.05, 9.86, 10.03], [5.91, 5.76, 0.85], [6.38, 9.58, 3.03], [4.7, 2.72, 6.82], [4.82, 0.11, 7.17], [0.0, 10.61, 0.73], [1.94, 8.54, 1.85]]}}, "density": {"method": "The volume that VASP's r²SCAN gave after the learned potential's quench.", "known_error": "Against 31 measured amorphous metals it was 3% high on average, and its root-mean-square error in a change was 9%.", "g_per_cm3": 15.3}, "resistivity": {"method": "Calculated by the Kubo–Greenwood formula, in r²SCAN without spin, by our plane-wave PAW DFT code, at 500 eV on a shifted 3×3×3 mesh. The formula's delta function is broadened to a half-width of 0.1 eV at 1/e of its height. The conductivity is averaged over the axes. The structure is VASP's relaxed one, with no thermal motion, so the temperature enters only by the Fermi function. Spin–orbit coupling, localisation beyond the cell, and a real sample's impurities, voids and surfaces are left out.", "known_error": "It narrowly missed our bar on 93 measured amorphous metals with under 40% of Mn, Fe and Co. It was about 10% low on average, and the root-mean-square error of the logarithm was 26% (32% among films), against 53% for one constant. By a split made afterwards, the 71 that are based on transition metals give 21% against 28%, with 83% of clearly different pairs in the right order, where our bar is 85%. All ten that measure over 300 µΩ cm came out at 0.4 to 0.7 of that. Only one of the 93 held nitrogen, and none was a boride or phosphide of an early transition metal.", "at_300_k_microohm_cm": 145.0, "at_other_broadenings_microohm_cm": {"0.05 eV": 172.0, "0.2 eV": 149.0, "0.4 eV": 148.0}, "notes_on_the_results": {"cautions": ["Among the checked alloys that were calculated at 100 to 200 µΩ cm, one constant did as well as this method (22%), so a small difference from another such alloy may not be real."]}}, "density_of_states": {"method": "Our sums over the same levels, in r²SCAN without spin, by our plane-wave PAW DFT code, each broadened by exp(−x²/s²) with s = 0.15 eV, and counting both spins.", "known_error": "It wasn't checked against measurements. A measured Sommerfeld coefficient is larger than the bare one, by the electrons' coupling to vibrations and spins.", "at_the_fermi_level_per_ev_and_atom": 0.47}, "run_times": ["r²SCAN ground state and Kubo–Greenwood sums in our DFT code (98 atoms): 141 s on 16 vCPUs (AMD EPYC)."]}